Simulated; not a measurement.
{"formula": "SrBr2", "space_group": "Pnma", "property": "Seebeck coefficient against doping and temperature", "of": {"carriers": "electrons"}, "method": {"name": "Boltzmann equation at a constant relaxation time, on r²SCAN's bands with spin–orbit coupling and without rVV10", "program": "The DFT code and BoltzTraP2 26.3.1", "known_error": "In our only tests with gaps over 1 eV in r²SCAN, on three oxides and TiCoSb, whose gaps reach 2.2 eV, it fell short of all 14 measured coefficients, typically by a third. Our checks add no k-points between the lines that a note describes, so a value can occasionally be off by several times what they show, above all where many bands cross near an edge, as in a supercell."}, "notes": ["Each mass is that of one parabolic band with as many electrons and the same conductivity or Seebeck coefficient.", "The values without an axis are for grains of all orientations side by side.", "While one sign of carrier conducts, the coefficient depends on how the relaxation time changes with energy, and not on its length. The second set of values has scattering in proportion to the density of states, which in doped crystals missed measurements by more, nearly always falling short, and sometimes had the wrong sign.", "Doping only moves the Fermi level in the static crystal's bands, which is crude at 10²¹ per cm³. Phonon drag and polarons are left out, and whether the crystal can be so doped or so heated isn't calculated.", "The remaining notes are on the crystal's structure and ground state.", "A real form can lie above another if it is made at high pressure or temperature. DFT can also misrank two forms, as r²SCAN puts rutile above anatase, and hcp Co above bcc.", "The gap of a halide in r²SCAN+rVV10 is typically 25 to 35% too narrow, by our tests."], "structure": {"cell": {"a": 11.279, "b": 4.675, "c": 7.753}, "sites": [["Sr", "4c", 0.1684, 0.25, 0.1377], ["Br", "4c", 0.3781, 0.25, 0.8833], ["Br", "4c", 0.3905, 0.25, 0.3817]], "relaxed_in": "r²SCAN+rVV10", "starting_structure": "a calculated one from the Materials Project"}, "values": {"net_doping_per_cm3": [1e+18, 1e+19, 1e+20, 1e+21], "seebeck_coefficient_microvolt_per_K": {"300 K": [-355, -170, -50, -71], "600 K": [-460, -268, -133, -108], "900 K": [-570, -377, -218, -135]}, "seebeck_coefficient_with_scattering_by_density_of_states_microvolt_per_K": {"300 K": [-309, -129, 5, 14], "600 K": [-394, -201, -32, 56], "900 K": [-463, -267, -86, 41]}, "seebeck_coefficient_by_axis_microvolt_per_K": {"a": {"300 K": [-354, -169, -52, -54], "600 K": [-457, -266, -125, -83], "900 K": [-556, -362, -199, -106]}, "b": {"300 K": [-355, -169, -35, -90], "600 K": [-451, -258, -116, -117], "900 K": [-557, -363, -206, -140]}, "c": {"300 K": [-356, -170, -61, -70], "600 K": [-470, -280, -151, -117], "900 K": [-592, -399, -241, -148]}}, "conductivity_over_relaxation_time_1e18_per_ohm_m_s": {"300 K": [0.081, 0.79, 6.5, 24], "600 K": [0.07, 0.68, 5.1, 24], "900 K": [0.048, 0.47, 3.9, 22]}, "conductivity_over_relaxation_time_by_axis_1e18_per_ohm_m_s": {"a": {"300 K": [0.077, 0.76, 6.2, 21], "600 K": [0.066, 0.64, 4.8, 19], "900 K": [0.044, 0.43, 3.5, 17]}, "b": {"300 K": [0.08, 0.79, 5.8, 18], "600 K": [0.067, 0.65, 4.5, 19], "900 K": [0.044, 0.42, 3.3, 18]}, "c": {"300 K": [0.085, 0.83, 7.4, 34], "600 K": [0.076, 0.74, 6.1, 34], "900 K": [0.056, 0.55, 4.8, 32]}}, "fermi_level_above_the_conduction_band_bottom_eV": {"300 K": [-0.04, 0.04, 0.2, 0.38], "600 K": [-0.14, -0.02, 0.16, 0.36], "900 K": [-0.3, -0.12, 0.08, 0.32]}, "conductivity_mass_in_electron_masses": {"300 K": [0.35, 0.35, 0.43, 1.2], "600 K": [0.4, 0.42, 0.55, 1.2], "900 K": [0.59, 0.6, 0.73, 1.3]}, "seebeck_mass_in_electron_masses": {"300 K": [0.34, 0.34, 0.36, 2.4], "600 K": [0.39, 0.4, 0.55, 2.0], "900 K": [0.61, 0.62, 0.81, 1.8]}, "highest_power_factor_over_relaxation_time_1e10_W_per_m_K2_s": {"300 K": 12, "600 K": 28, "900 K": 40}, "doping_at_that_power_factor_per_cm3": {"300 K": 1e+21, "600 K": 1e+21, "900 K": 1e+21}, "seebeck_coefficient_at_that_power_factor_microvolt_per_K": {"300 K": -71, "600 K": -108, "900 K": -135}, "with_a_coefficient_of_at_least_100_microvolt_per_K": {"highest_power_factor_over_relaxation_time_1e10_W_per_m_K2_s": {"300 K": 2.4}, "doping_at_that_power_factor_per_cm3": {"300 K": 2e+19}, "seebeck_coefficient_at_that_power_factor_microvolt_per_K": {"300 K": -138}}, "gap_of_these_bands_eV": 5.13}, "ground_state": {"method": "r²SCAN+rVV10", "program": "dft", "energy_above_hull_meV_per_atom": 12, "magnetic_order": "none"}, "notes_on_the_results": {"notes": ["The bands have a gap of 5.13 eV, against a gap of 5.20 eV without spin–orbit coupling. Without spin–orbit coupling the ground state has a narrower gap, of 5.08 eV, but these bands' own was kept.", "Within 0.3 eV of their bottom, the conduction bands have minima at Γ (one valley) and at Γ (one valley, 0.25 eV higher).", "The sums count the calculated bands' states within 1.2 eV of the band edges, with BoltzTraP2's limit on the Fermi function's argument (fd._FD_XMAX) set to 60. For the second set, our script finds the mean squared velocity at each energy in bins of 0.005 meV, on up to eight randomly shifted k-meshes.", "BoltzTraP2 interpolated the bands from 212 k-points that symmetry leaves distinct, and misses further points near the edges by about 1 meV. The crystal's lattice planes lie up to 11.3 Å apart, so each k-point near a band edge was put on a line of 12 across the zone, at right angles to those planes. As a check, the sums were repeated with lines of half as many, and with a Fourier series that is smoother from one line to the next, each time with other random shifts. That changes the given tables of Seebeck coefficients and conductivities by 4% or less, with a coefficient's size taken as at least 86 μV/K and at most 500.", "The highest power factor is sought among the dopings of 10¹⁷ to 10²¹ per cm³ that give the coefficient the carriers' own sign, and leave the Fermi level within 0.5 eV of the gap. At 300, 600 and 900 K it is still rising at one of those limits. At 300 K its coefficient is under 100 μV/K in size, so the carriers' own conduction of heat would leave a poor thermoelectric.", "The remaining notes are on the crystal's structure and ground state.", "The crystal lies 12 meV per atom above another structure of this formula, a measured one (COD 1535424) in space group P4/n."]}, "run_times": {"this_property": ["r²SCAN single point, 2 runs (12 atoms): 7 s (30 k-points) and 11 s (96 k-points) on 4 vCPUs (AMD EPYC).", "r²SCAN single point with band energies (12 atoms, 30 k-points, bands at 62 k-points): 11 s on 16 vCPUs (AMD EPYC).", "r²SCAN single point with band energies (12 atoms, 30 k-points, bands at 10 k-points): 11 s on 4 vCPUs (AMD EPYC).", "r²SCAN+SOC single point with band energies, 3 runs (12 atoms, 30 k-points): from 10 s (bands at 26 k-points) to 34 s (bands at 49 k-points) on 16 vCPUs, summing to 71 s.", "r²SCAN+SOC single point with band energies (12 atoms, 30 k-points, bands at 144 k-points): 42 s on 16 vCPUs (Intel Xeon).", "BoltzTraP2, band interpolation and Boltzmann transport, 3 runs (12 atoms, 19 bands): from 19 s (150 irreducible k-points) to 20 s (212 irreducible k-points) on 4 vCPUs (AMD EPYC), summing to 59 s.", "BoltzTraP2, band interpolation and search for valleys (12 atoms, 19 bands, 74 irreducible k-points): 2 s on 4 vCPUs (AMD EPYC).", "Together these used 39 vCPU-minutes."]}}